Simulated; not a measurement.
{"film": "amorphous InGaZnO₄", "defect": "one added H", "method": "Plane-wave PAW DFT in VASP 6.6.1, with the potentials In_d, Ga_d_GW, Zn, O and H, at 450 eV, in a periodic amorphous cell of about 72 metal atoms, made self-consistent at the one k-point (¼, ¼, ¼). Each run begins with a rough one in PBEsol, which in a charged cell gives a BRMIX warning, as it starts from neutral atoms. Every run is a single point at a structure that r²SCAN relaxed in our DFT code, in a cell that a learned potential had quenched. A defect's structure is a minimum from a search about one site. It needn't be the lowest there, nor its charge the stable one. The cell has one defect for about 100 O, and a uniform background cancels any charge. Its O are matched to the perfect film's by the least movement, which also names any vacant site, and a distance from the defect is from the nearest of that site and its H. r²SCAN and LAK are meta-GGAs, and HSE06 is a screened hybrid. A shift is a core electron's binding energy, as XPS sees it, less its element's mean in the perfect cell. An initial-state shift has no hole, and is that of the depth of r²SCAN's 1s level, for the metals too. A shift with the hole comes from the cost in total energy of taking an electron from one atom's O 1s, In 3d, Ga 2p or Zn 2p shell and out of the cell, while the valence electrons relax, without spin, and the atoms and the other core electrons are held. That cost less the 1s level's depth is set against its mean over eight O, or two atoms of that metal, drawn at random from the perfect cell, and the difference is added to the initial-state shift. A defect's cell is aligned with the perfect one on the levels of the half of the atoms that lie furthest from the defect. The atoms described are any hydroxyl's O, the nearest metal to any H on metal and, where electrons are trapped, the nearby metal or pair of metals whose spheres gain most s electrons in r²SCAN. Beside an H, those must also match the metals that hold the electrons in our DFT code. If that leaves no O or no metal, the most changed one is added, which is that within 4 Å whose 1s level the defect moves most, up or down. In, Ga and Zn count as bonded to O within 2.65, 2.35 and 2.5 Å, and to H within 2.45, 2.2 and 2.25, and H to O within 1.3.", "film's_making": "The film is modelled by 8 cubic, periodic and stoichiometric cells of 168 atoms, with no surface and no hydrogen of their own. A learned potential cooled each from a melt, at 10 K/ps from 1,900 to 700 K, at no pressure. r²SCAN relaxed the cells to zero pressure, though a cube keeps a shear stress of about 1 GPa, and aged them: it put a vacancy (neutral, and +2) or a proton at each O, or a hydride beside each metal atom, relaxed, undid that and relaxed again, and kept any form that was over 0.04 eV lower with no O–O or metal–metal bond. A wider search can still find lower ones. A sputtered or ALD film isn't made so, and its structure may differ.", "known_errors": "An initial-state shift can have the wrong sign beside a defect: in our first 450 or so defects, r²SCAN's hole added 0.4 to 1.0 eV at a hydroxyl, and took 0.3 to 1.0 eV from a metal with trapped electrons, 0.2 ± 0.1 from a hydride's metal and 0.1 ± 0.2 from an O beside a vacancy. Beside a charged defect that was alone, with no free carriers, the shifts would be roughly 0.2 eV higher for each positive charge and lower for each negative one, which can be 100% of them, and that isn't added. The few drawn atoms leave the zero of the shifts with a hole unsure by about 0.04 eV, or 8% of a shift of 0.5 eV. In five defects' cells, a cutoff of 600 eV or four k-points moved r²SCAN's shifts by at most 0.01 eV, or 2% of their mean size. Between gases, such shifts were within about 5% of those of PySCF with all electrons, though each metal had only two or three gases. No larger cell was tried, and no second code has repeated a film.", "lab_check": "Against hydroxyls' measured O 1s shifts in eight crystalline hydroxides and oxyhydroxides, r²SCAN's were 14% (0.16 eV) off on average, mostly too small, which passes our bar of 25%. LAK's and HSE06's were 12% off. In amorphous InGaZnO₄, ZnGa₂O₄ and ZnAl₂O₄, seven separations of O 1s from a metal's line, less the same in that metal's own oxide, were 92% (0.23 eV) off in r²SCAN, which misses that bar, though the sources themselves scatter by 0.1 to 0.3 eV. The shifts of metal–metal bonds in GaSe and InSe had the right sign and were 33% too small, but are too few for a test. No shift at a vacancy or a hydride was checked.", "series": "XPS shifts: added H atoms in amorphous InGaZnO₄", "cell": {"name": "cell 1, site 97", "atoms_with_no_defect": "In24 Ga24 Zn24 O96", "side_Å": 12.93, "film's_density_g/cm³": 5.84}, "charge": "+1", "hydrogen_is": "a hydroxyl", "atoms_within_4_Å_of_the_defect_or_described_below,_by_their_numbers_in_this_cell,_xyz_in_Å": "H 168: 0.00 0.00 0.00; O 129: 0.14 -0.08 -0.96; O 137: 2.01 -0.22 0.92; Ga 40: 2.13 -0.42 -1.02; O 135: -0.83 1.81 1.63; Ga 30: -0.01 1.69 -2.05; Zn 57: -1.05 -1.23 -2.13; Ga 32: -2.32 1.49 0.60; O 74: 0.95 2.60 -0.74; O 97: -1.80 2.14 -1.12; O 147: -2.96 -0.11 1.10; Ga 45: 0.19 3.13 0.85; O 101: 2.34 1.00 -2.19; O 73: 1.79 -1.99 -2.10; O 105: -1.01 0.63 -3.26; O 104: -2.88 -0.62 -1.84; O 134: -0.74 -3.17 -1.47; In 17: 2.59 1.48 1.97; Ga 27: 1.09 -3.44 -1.23; O 133: 1.87 -3.31 0.46", "about_this_form": ["The film doesn't go back once this defect is undone, so its changes include a lasting rearrangement."], "atoms": [{"line": "O 1s of atom 129", "is": "a hydroxyl's O", "neighbours_(and_how_many_O_each_metal_has)": "Ga at 2.02 Å (5 O), Zn at 2.02 Å (5 O), Ga at 2.08 Å (5 O); H at 0.970 Å", "from_the_defect_Å": 0.97, "in_the_perfect_film": "Ga at 1.80 Å (4 O), Ga at 1.88 Å (5 O), Zn at 1.92 Å (5 O)", "moved_from_there_Å": 0.27, "initial-state_shift_in_r²SCAN_eV": 1.11, "of_which_the_change_from_the_perfect_film_eV": 1.43, "shift_with_the_hole_eV": {"r²SCAN": 1.97, "LAK": 2.09, "HSE06": 1.99}}, {"line": "Ga 2p of atom 30", "is": "the most changed metal within 4 Å", "neighbours": "O at 1.86, 1.89, 1.94, 2.07 and 2.08 Å; nearest metal Ga at 3.05 Å", "from_the_defect_Å": 2.65, "in_the_perfect_film": "O at 1.88, 1.91, 1.93, 1.96 and 1.96 Å; nearest metal Ga at 3.03 Å", "moved_from_there_Å": 0.16, "initial-state_shift_in_r²SCAN_eV": 0.41, "of_which_the_change_from_the_perfect_film_eV": 0.32, "shift_with_the_hole_eV": {"r²SCAN": 0.45, "LAK": 0.51, "HSE06": 0.48}}], "other_atoms_within_4_Å": {"columns": "the atom (and its neighbours), its distance from the defect in Å, its initial-state shift in r²SCAN, and the change in that from the perfect film, in eV", "rows": ["O 137 (In2Ga) 2.23 -0.08 -0.27", "Ga 40 (5 O, was 4 O) 2.40 0.07 -0.01", "O 135 (InGa2) 2.58 0.55 0.22", "Zn 57 (5 O) 2.67 0.14 0.15", "Ga 32 (4 O) 2.82 0.47 0.11", "O 74 (Ga3) 2.86 -0.01 -0.09", "O 97 (InGa2Zn) 3.01 0.61 0.01", "O 147 (InGaZn) 3.16 0.23 0.25", "Ga 45 (4 O) 3.25 0.03 0.01", "O 101 (Ga2Zn, was Ga2Zn2) 3.36 -0.20 -0.10", "O 73 (InGa2) 3.40 0.15 -0.39", "O 105 (In2GaZn) 3.47 0.03 0.32", "O 104 (In2Zn) 3.47 -0.54 0.12", "O 134 (In2GaZn) 3.57 0.33 -0.02", "In 17 (5 O) 3.58 0.08 -0.17", "Ga 27 (4 O) 3.81 0.30 -0.13", "O 133 (InGa2) 3.82 0.46 -0.05"]}, "initial-state_shifts_in_r²SCAN_of_the_cell's_95_O_other_than_a_hydroxyl's": {"mean_change_from_the_perfect_film_of_the_11_within_4_Å_eV": 0.0, "greatest_eV": {"here": 0.88, "at_the_same_sites_in_the_perfect_film": 0.9}, "number_over_+0.8_eV": {"here": 2, "at_the_same_sites_in_the_perfect_film": 1}}, "rough_addition_to_the_shifts_beside_the_defect_if_it_were_alone,_with_no_background_or_free_carriers,_as_a_point_charge_in_the_film's_calculated_static_permittivity_eV": 0.2, "mean_seconds_for_one_hole_on_16_vCPUs,_with_the_last_two_starting_from_r²SCAN's_orbitals": {"the start in PBEsol": 343, "r²SCAN": 508, "LAK": 618, "HSE06": 3638}, "run_times": ["r²SCAN ground state, with core levels and field gradients, in VASP, 2 runs (168 to 169 atoms): 577 to 1,114 s each on 16 vCPUs (AMD EPYC).", "single points with a core hole in r²SCAN, then LAK, then HSE06, in VASP, 2 runs (169 atoms): 4,025 to 6,190 s each on 16 vCPUs (AMD EPYC, Intel Xeon).", "LAK ground state, with core levels and field gradients, in VASP (169 atoms): 597 s on 16 vCPUs (Intel Xeon).", "HSE06 ground state, with core levels and field gradients, in VASP (169 atoms): 3,777 s on 16 vCPUs (AMD EPYC)."]}